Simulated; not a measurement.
{"formula": "Rb3UPu2Se6", "space_group": "C2/m", "property": "band gap", "method": {"name": "HSE06, without phonons or spin–orbit coupling", "program": "dft", "known_error": "We have no test on such magnets, and in our tests on four magnetic dioxides of actinides HSE06 missed the measured gap by 0.3 eV on average."}, "notes": ["The least direct gap is taken within one spin.", "Spin–orbit coupling, which is left out, splits a partly filled f shell, and may change this gap markedly.", "Coordinates of k are in the reciprocal axes of the conventional cell.", "The remaining notes are on the crystal's structure and ground state.", "A partly filled 5f shell has several states in r²SCAN, and a calculation can end in one that is up to 0.1 eV per atom above the lowest, with another gap and another ranking of the magnetic orders.", "The ground state's moments on uranium and plutonium are the spins alone, without the orbital moments that spin–orbit coupling brings. The real moments on uranium and plutonium, and their order, may be quite different, or they may vanish.", "r²SCAN puts the filled 5f levels of uranium and plutonium too high and the empty ones too low, so the real gap may be much wider than r²SCAN's.", "r²SCAN+rVV10 can choose the wrong magnetic order, or give one to a crystal that really has none."], "caution": "Some of these results are doubtful; see the notes after them.", "values": {"band_gap_eV": 0.9, "gap_type": "indirect", "valence_top_at": "Γ", "conduction_bottom_at": "zone-boundary point k = (0, 1, 0)", "least_direct_gap_eV": 1.06, "least_direct_gap_at": "zone-boundary point k = (0.5, 0.5, −0.5)", "band_gap_with_spin_orbit_eV": null}, "structure": {"cell": {"a": 7.452, "b": 13.037, "c": 8.259, "beta": 107.68}, "sites": [["Rb", "2a", 0, 0, 0], ["Rb", "4g", 0, 0.3324, 0], ["U", "2d", 0, 0.5, 0.5], ["Pu", "4h", 0, 0.1664, 0.5], ["Se", "4i", 0.235, 0, 0.7006], ["Se", "8j", 0.2325, 0.3342, 0.7]], "relaxed_in": "r²SCAN+rVV10", "starting_structure": "a calculated one from the Alexandria database"}, "ground_state": {"method": "r²SCAN+rVV10", "program": "dft", "energy_above_hull_meV_per_atom": 0, "band_gap_eV": 0.13, "band_gap_with_spin_orbit_eV": 0.12, "magnetic_order": "ferromagnetic", "kind_of_order_is_decided_in_this_method": false}, "notes_on_the_results": {"notes": ["Both edges belong to the majority spin.", "HSE06's state is the lower of two that were found with the d or f orbitals filled differently, by 57 meV per atom.", "HSE06 with spin–orbit coupling isn't set up here for magnets. The change that the coupling makes in r²SCAN+rVV10 would leave a gap of 0.88 eV, but what it does to this partly filled shell there needn't hold in HSE06.", "The remaining notes are on the crystal's structure and ground state.", "The magnetic order is undecided, since the states that were compared may fill their orbitals differently.", "The ground state's band edges with spin–orbit coupling were looked for only at likely k-points, since a full search ended in a higher state. So its gap with that may be too wide."]}, "run_times": {"this_property": ["HSE06 single point with band energies, 2 runs (12 atoms, 3×3×3 k-mesh, bands at 7 k-points, spin-polarised): 14 to 37 min each on 16 vCPUs (Intel Xeon).", "PBEsol+U single point, 2 runs (12 atoms, 8 k-points, spin-polarised): 17 s to 3.4 min each on 4 vCPUs (Intel Xeon).", "PBEsol+U search for the lowest filling of the orbitals (12 atoms, 8 k-points, spin-polarised, light settings): 2.6 min on 4 vCPUs (Intel Xeon).", "Together these used 14 vCPU-hours."]}}